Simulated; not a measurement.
{"formula": "La6NiAl2", "space_group": "P-62m", "property": "optical response and colour of a metal", "method": {"name": "r²SCAN", "program": "dft", "known_error": "In our tests on 21 metals, its reflectance near 633 nm missed the measured one by 4 percentage points in the median, but by 19 to 28 in copper, TiN and AuAl₂, and in an earlier test by 38 in VN."}, "notes": ["The spectrum is that of independent particles, without local fields or spin–orbit coupling. The free electrons' damping isn't calculated, but taken as 0.1 eV. The transitions between bands are smeared by 0.1 eV, and their lifetimes, which would smooth peaks and dips, are left out.", "A reflectance is a flat surface's at normal incidence, and the colour is that of its mirror reflection in daylight. They and ε are means over polarisations. The film is free-standing and has that mean ε, and the sunlight is AM1.5G. The sphere is far smaller than the wavelength, and a value for a range is a mean over photon energy.", "r²SCAN misplaces the f levels of La, so the transitions from or to them are unreliable.", "The lowest plasmon is taken as the first energy at which ε₁ rises through zero with an ε₂ under 2, or under 5 if that zero is sharp. The strongest peak of energy loss can lie far higher. Over 8 eV ε₁ often grazes zero, so the plasmon can be many eV wide, and another zero could have counted. Its energy hasn't been tested against measurement."], "values": {"unscreened_plasma_energy_of_free_electrons_eV": 2.34, "least_unscreened_plasma_energy_over_polarisations_eV": 1.89, "polarisation_of_plasmon_and_onset": "along c", "lowest_plasmon_eV": 11.45, "interband_onset_eV": null, "reflectance_percent": {"450 nm": 63, "550 nm": 65, "633 nm": 69, "650 nm": 68}, "permittivity_at_633_nm": {"ε1": -14, "ε2": 22}, "interband_ε2": {"0.5 eV": 113, "0.75 eV": 83, "1 eV": 62, "1.25 eV": 39, "1.5 eV": 30, "2 eV": 20, "3 eV": 9.3, "5 eV": 5.1}, "plasmonic_quality_−ε1/ε2_at_633_nm": 0.63, "colour_CIELAB": {"L*": 85, "a*": 2, "b*": 3, "C*": 3}, "sunlight_absorbed_by_an_opaque_piece_percent": 32, "daylight_through_a_10_nm_film_percent": 23, "width_of_hyperbolic_range_eV": 0.0, "absorption_of_a_small_sphere_in_water_um2_per_um3": {"400 to 700 nm": 17, "700 to 1350 nm": 3.8}, "mean_interband_ε2_from_800_to_2500_nm": 62}, "structure": {"cell": {"a": 8.872, "c": 3.882}, "sites": [["La", "3f", 0.4078, 0, 0], ["La", "3g", 0.7622, 0, 0.5], ["Ni", "1a", 0, 0, 0], ["Al", "2d", "1/3", "2/3", 0.5]], "relaxed_in": "r²SCAN", "starting_structure": "a calculated one from the Alexandria database"}, "ground_state": {"method": "r²SCAN", "program": "dft", "energy_above_hull_meV_per_atom": 56, "magnetic_order": "none"}, "notes_on_the_results": {"notes": ["The free electrons' plasma energy is 2.34 eV (1.9 across c and 3.0 along c). The plasmon is given for light polarised along c, where the crystal conducts best. With the transitions between bands, the lowest plasmon lies at 11.45 eV, where that polarisation's ε₁ rises through zero and ε₂, with the free electrons' part, is 0.47.", "For light polarised along c, the ε₂ of the transitions between bands is already over 1 at 0.3 eV, the lowest energy that is looked at, so no onset is given. A clear window, in which it stays under 1 just above the plasmon, is looked for only where the plasmon lies under 5 eV.", "At 633 nm, depending on the polarisation, it reflects 67% across c and 73% along c, a contrast of 6 points.", "The absorption of a small sphere of it in water has no strong, clear peak between 0.5 and 5 eV, but rises to 103 μm² per μm³ by 5 eV. The sphere's plasmon needs ε₁ near −3.5 and a small ε₂.", "From 0.3 eV, the lowest energy that is looked at, to 0.72 eV, ε₁ is negative for one polarisation and positive for another. But to count as hyperbolic it has to be larger in size than ε₂ in both, and no such range is 0.05 eV wide. Within that stretch it comes nearest at 0.36 eV, where ε is 31 + 121i across c and −36 + 179i along c."]}, "run_times": {"this_property": ["r²SCAN single point with independent-particle optics (9 atoms, 275 k-points, 196 bands, k·p interpolation between the k-points): 2.0 min on 4 vCPUs (AMD EPYC)."]}}